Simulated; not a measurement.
{"formula": "AgCrF4", "space_group": "Pmna", "property": "Bader charges", "method": {"name": "r²SCAN+U (U = 1 eV on Cr), with Bader's analysis of the density", "program": "our DFT code", "known_error": "In our tests on over 100 crystals, our DFT code's and VASP's mean charges of an element differed by 0.01 e in the median, and by about 0.3 e at most, in perchlorates, where our DFT code's match a calculation with all the electrons."}, "notes": ["A Bader charge is not an oxidation state: in a salt it's usually smaller, and in an alloy it also counts how the atoms share the space.", "Our own script averages the atoms' charges, and gives any maximum of the density on a bond between two like atoms of a non-metal or metalloid to those atoms.", "The remaining notes are on the crystal's structure and ground state.", "In our tests on five chlorides and bromides, the gap in r²SCAN with a U was up to 1.5 eV too narrow. We have tested no fluoride, whose gap may be several eV too narrow.", "r²SCAN+U can choose the wrong magnetic order, or give one to a crystal that really has none."], "values": {"mean_charges_e": {"Ag": 0.82, "Cr": 2.08, "F": -0.72}, "mean_basin_volumes_Å3": {"Ag": 20.3, "Cr": 7.5, "F": 12.8}}, "structure": {"cell": {"a": 5.291, "b": 5.898, "c": 5.066}, "sites": [["Ag", "2a", 0, 0, 0], ["Cr", "2c", 0.5, 0.5, 0], ["F", "4g", 0.25, 0.3963, 0.25], ["F", "4h", 0, 0.2053, 0.638]], "relaxed_in": "r²SCAN+U (U = 1 eV on Cr)", "starting_structure": "a calculated one from the Open Quantum Materials Database"}, "ground_state": {"method": "r²SCAN+U", "program": "our DFT code", "energy_above_hull_meV_per_atom": 31, "magnetic_order": "antiferromagnetic"}, "run_times": {"this_property": ["Our DFT code, r²SCAN+U single point with Bader charges (12 atoms, 240 k-points, spin-polarised): 21 s on 16 vCPUs (AMD EPYC)."]}}